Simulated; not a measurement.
{"formula": "HfZrTiPd4As4", "space_group": "Pm", "property": "band gap", "method": {"name": "HSE06, without phonons or spin–orbit coupling, but for the values that name the coupling", "program": "dft", "known_error": "In our tests HSE06 closed several narrow gaps, of up to 0.3 eV, and an optical one of 0.75 eV. A zero can also be false where the real crystal has a lower symmetry."}, "structure": {"cell": {"a": 6.604, "b": 3.868, "c": 7.627, "beta": 90.72}, "sites": [["Hf", "1a", 0, 0, 0], ["Zr", "1a", 0.4975, 0, 0.1369], ["Ti", "1b", 0.9211, 0.5, 0.6259], ["Pd", "1a", 0.0856, 0, 0.3772], ["Pd", "1a", 0.5985, 0, 0.7524], ["Pd", "1b", 0.3049, 0.5, 0.8736], ["Pd", "1b", 0.82, 0.5, 0.2531], ["As", "1a", 0.1926, 0, 0.6861], ["As", "1a", 0.6913, 0, 0.4448], ["As", "1b", 0.2222, 0.5, 0.1997], ["As", "1b", 0.7155, 0.5, 0.9331]], "relaxed_in": "r²SCAN", "starting_structure": "a calculated one from the Open Quantum Materials Database"}, "values": {"band_gap_eV": 0.0, "band_gap_with_spin_orbit_eV": 0.0}, "ground_state": {"method": "r²SCAN", "program": "dft", "energy_above_hull_meV_per_atom": 27, "band_gap_eV": 0.0, "band_gap_with_spin_orbit_eV": 0.0, "magnetic_order": "none"}, "notes_on_the_results": {"notes": ["The valence and conduction bands overlap, by at least 0.42 eV.", "When HSE06 is made self-consistent with spin–orbit coupling, any gap is still under 0.05 eV."]}, "run_times": {"this_property": ["HSE06 single point with band energies (11 atoms, 72 k-points, bands at 14 k-points): 87 s on 16 vCPUs (Intel Xeon).", "HSE06+SOC single point with band energies (11 atoms, 72 k-points, bands at 2 k-points): 4.6 min on 32 vCPUs (AMD EPYC).", "Together these used 2.9 vCPU-hours."]}}